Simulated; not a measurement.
{"title": "Dissociative adsorption, on bare α-quartz SiO₂(0001), closed by siloxane bridges: AlMe₃ monomer dissociates at its bond to Me", "sort": "dissociative adsorption", "process": "Steps of this sort occur in chemical vapour and atomic layer deposition. These molecules and this surface are one of many combinations that were calculated for comparison, and need not be a working process.", "equation": "AlMe₃ → AlMe₂* + Me*", "notation": "A star marks what is bound to the surface. Me is methyl. AlMe₃ arrives as a monomer. Such compounds can form dimers or chains, and the energies leave out what it takes to part those.", "surface": "bare α-quartz SiO₂(0001), closed by siloxane bridges", "molecules": ["AlMe₃, trimethylaluminium (TMA)"], "series": [{"series": "on several surfaces: AlMe₃ monomer dissociates at its bond to Me", "what_changes": "the surface", "here": "bare α-quartz SiO₂(0001), closed by siloxane bridges"}, {"series": "on bare α-quartz SiO₂(0001), closed by siloxane bridges: MMe₃ dissociates at its bond to Me", "what_changes": "the central atom M", "here": "Al (monomer)"}, {"series": "on bare α-quartz SiO₂(0001), closed by siloxane bridges: AlL₃ dissociates at its bond to L", "what_changes": "the ligand L", "here": "Me (monomer)"}, {"series": "on bare α-quartz SiO₂(0001), closed by siloxane bridges: a precursor of Al dissociates at its bond to Me", "what_changes": "the rest of the precursor", "here": "AlMe₃ monomer"}], "method": {"slab": "The slab was cut from the bulk crystal, with five planes of Si. Its lowest layers are held at the bulk's places, and their cut bonds are capped with OH. Its top was annealed with the learned potential PET-MAD-S 1.6, and r²SCAN+rVV10 then chose among several forms. The cell has r²SCAN+rVV10's own lattice constants. Its highest filled level lies at its back. For this record DFT relaxed all but the 56 held atoms of the slab's 126 (Si₃₅H₁₄O₇₇), in a periodic cell of 12.88 by 12.88 Å at 120° (1.44 nm²) that is 25 Å high. Any DFT that went into making the slab beforehand, as for its lattice constants, was done in our DFT code, another plane-wave PAW code.", "dft": "Plane-wave PAW DFT in VASP 6.6.1, with a cutoff of 500 eV, the Γ point alone, Gaussian smearing of 0.01 eV and a dipole correction. Each gas is one molecule in a box, at the same cutoff. The PAW datasets are VASP's Al, C_GW_new, H_GW, O_GW_new and Si, whose projectors are applied in real space on slabs. Structures were converged on r²SCAN+rVV10's own forces, to 0.03 eV/Å unless a doubt says otherwise, by our optimiser, in which a learned potential only chooses the next point. Each energy is then a single point from a fresh start, with its total moment held at a whole number. Where a closed shell on a slab had orbitals that polarise easily, or a narrow gap, a start with opposed moments was tried too, and a triplet if that won, if the gap was narrow or, in r²SCAN+rVV10, if one atom had filled and empty levels close together. A molecule with a small gap was tried at other total moments. Other methods began from r²SCAN+rVV10's moments, and on a slab kept an open shell's total. The lowest state is given, and that search can miss a lower one. The values in HSE06-D3(BJ), rev-vdW-DF2 and RPBE are such single points on r²SCAN+rVV10's structures, and not those methods' own minima or saddles. RPBE has no dispersion term, so can put a state that dispersion binds, as it does a large adsorbed molecule, far too high. Short launches in RPBE start each run, seed its spins, and print the charges of r²SCAN+rVV10's orbitals, which they then hold still. Their energies and forces, of which VASP can warn, aren't used.", "search": "Paths were searched with the potential PET-MAD (PET-MAD-S 1.6, learned from r²SCAN without spin), with D3(BJ) added. From 4 choices of reacting atoms it relaxed 160 poses with the bonds half made, tried to climb from 26 of them to saddles, and drove the bonds from 52 other starts, and found 19 paths, repeats included. A second learned potential made 127 further searches for saddles and relaxed 200 poses of the adsorbed gas. The path that is given began as the second potential's proposal. One of the lowest paths was then tried in DFT. Each saddle has a negative curvature in DFT, and was followed down on both sides. A lower path, or another reaction altogether, may exist. Any barrier between the gas and the path's start wasn't searched for in DFT.", "clusters": "A value “on a cluster” is the slab's in HSE06-D3(BJ), plus the named method's less HSE06-D3(BJ)'s on C3H19AlO10Si5, which is cut from each structure around the reacting atoms, with H on its 10 cut bonds. A gas is its own cluster. Those runs are PySCF's, all-electron and scalar-relativistic (X2C), with density fitting and no counterpoise correction. The functionals are in x2c-TZVPPall with added diffuse functions, and the VV10 and rVV10 terms are evaluated on densities that were converged without them. Whatever the cluster leaves out, such as most of a molecule's binding by dispersion, stays the hybrid's. In six other cases, ωB97M-V's values on a cluster lay a mean 0.07 eV (6%) from its values on the whole slab in our DFT code, mostly binding more, and 0.19 eV (25%) for one adsorption.", "zero_point_terms": "They are harmonic, from the vibrations of 19 atoms at and around the reacting bonds, with all the others held. Each is for r²SCAN+rVV10's own states, and needn't suit a method whose value is between others. DFT's are from central differences of 0.03 Å, which soften the turning of an X–H, so that a free H₂'s or HF's reads up to about 200i cm⁻¹. "}, "known_errors": ["This sort of step missed our check against measurements. Against 2 measured activation energies of water's and methanol's sticking on Si(001), with zero-point terms added, r²SCAN+rVV10 was off by 0.45 eV on average (123% of their mean size), and too low in each. On the same structures the error was 0.27 eV (74%) in HSE06-D3(BJ), 0.33 eV (92%) in rev-vdW-DF2, 0.15 eV (40%) in RPBE. An apparent activation energy of sticking is only a rough measure of the saddle's energy from the gas. No precursor was checked. These checks, and any counts of repeated searches, are from calculations in our DFT code, another code. On our DFT code's structures for 81 cases, VASP's barriers and energies differed from that code's by a mean 0.016 eV in r²SCAN+rVV10 (1.4% of their mean size), by 0.009 eV or less in HSE06-D3(BJ) and RPBE (under 1%), and by 0.031 eV in rev-vdW-DF2 (3%). In the 38 quickest of 64 cases that were repeated whole, r²SCAN+rVV10's values differed by a median 0.013 eV (1%). But three of those searches ended with another path or site, and had values up to fourfold, or 1.5 eV, apart.", "In 97 random steps of this kind, searched with one potential, a second search with twice the tries found a path more than 0.1 eV lower, or one with no barrier, in 16, where barriers averaged 0.9 eV. Three slower ones hadn't ended, and neither search can find a mechanism that wasn't among its routes.", "In our DFT code, a finer k-mesh moved barriers and reaction energies by under 0.01 eV on average (under 1%), and by 0.17 eV at most.", "Energies are electronic ones, extrapolated to no smearing, with no zero-point, thermal or entropy terms and no spin–orbit coupling. They hold for this slab and coverage, and the slab's size wasn't varied for this case."], "doubts": ["This face is a dense and perfect network, which holds both Si atoms of an opened bridge close together. So a high energy here is probably mostly strain, and says little about an amorphous film's siloxane bridges."], "reacting_bonds": {"site_and_mechanism": "with the molecule's Al brought to an O atom bonded to two Si, and its C to a Si atom bonded to four O, across the bond between those", "bonds_to_form": ["Al127–O81", "C132–Si69"], "bonds_to_break": ["Al127–C132", "O81–Si69"]}, "outcome": "Two saddles were found on the path.", "values": [{"quantity": "barrier", "definition": "The energy of saddle 2 less that of the path's start. It's the path's largest rise from a minimum to a later saddle.", "eV": null, "withheld_because": ["The ligand is on a five-fold Si before the top saddle, which only cuts an Si–O bond, so this is probably a further reaction's value."]}, {"quantity": "saddle's energy from the gas", "definition": "The energy of saddle 2 less that of the reactants apart. It's negative where the saddle lies below the gas's level.", "eV": null, "withheld_because": ["The ligand is on a five-fold Si before the top saddle, which only cuts an Si–O bond, so this is probably a further reaction's value."]}, {"quantity": "reverse barrier", "definition": "The energy of saddle 2 less that of the path's end. It's the largest such rise on the way back from the path's end.", "eV": null, "withheld_because": ["The ligand is on a five-fold Si before the top saddle, which only cuts an Si–O bond, so this is probably a further reaction's value."]}, {"quantity": "largest rise", "definition": "Each method's own largest rise from one state to a later one, between the reactants and the products, among the states that it calculated. In r²SCAN+rVV10 it's from the path's start to saddle 2.", "eV": null, "withheld_because": ["The ligand is on a five-fold Si before the top saddle, which only cuts an Si–O bond, so this is probably a further reaction's value."]}, {"quantity": "adsorption energy", "definition": "The energy of the path's start less that of the reactants apart. It's negative where the gas binds, before it reacts. Only places near the reacting sites were searched.", "eV": {"r²SCAN+rVV10": -0.57, "HSE06-D3(BJ)": -0.62, "rev-vdW-DF2": -0.5, "RPBE": 0.34, "ωB97M-V on a cluster": -0.65}, "agreement": "The slab's 3 methods with dispersion agree on the sign, and span 0.12 eV, or 21% of r²SCAN+rVV10's value. RPBE, without dispersion, has the opposite sign to r²SCAN+rVV10.", "zero_point_term_to_add_eV": {"r²SCAN+rVV10": 0.07}}, {"quantity": "reaction energy", "definition": "The energy of the path's end less that of the reactants apart. It's negative where the step releases energy. The product is the minimum in which this path ends, and may not be the lowest.", "eV": null, "withheld_because": ["The ligand is on a five-fold Si before the top saddle, which only cuts an Si–O bond, so this is probably a further reaction's value."]}], "notes": ["No rate is given, since the barrier or the vibrations that were calculated don't support one.", "HSE06-D3(BJ)'s exact exchange is on VASP's coarser grid (PRECFOCK = Fast). "], "states": {"about": "All of these are r²SCAN+rVV10's, unless a key names another method. An atom's number is its place in the cell, and a bonded neighbour is any atom within about 1.3 times the sum of the covalent radii, which at a saddle can be a mere contact. Energies count from the surface before the step, with any arriving gas far away. An imaginary wavenumber is from DFT's curvature along a direction that the optimiser's model gave, so its size is roughly a lower limit. A slab's gap and edges are those of the whole thin slab at its k-points, surface states and underside included, so they aren't the material's own. Where a molecule has no bound empty level, its LUMO is a state of its box. The dipole is the whole cell's, and is positive where its positive end is on top. Bader's charges are from VASP's smooth valence density, in basins that critic2 found, and in tests lay up to 0.23 e from those of our DFT code (about 6% of Si's, and 10% of H's). ", "in_order": [{"state": "the surface before the step", "is": "a minimum", "lengths_Å": {"O81–Si69": 1.61}, "bonded_neighbours_Å": {"Si69": "O76 1.60, O125 1.61, O81 1.61, O60 1.62", "O81": "Si69 1.61, Si88 1.61"}, "bader_charges_e": {"Si69": 3.24, "O81": -1.61}, "gap_eV": {"r²SCAN+rVV10": 6.52, "HSE06-D3(BJ)": 7.71}, "band_edges_from_the_vacuum_eV": {"r²SCAN+rVV10": {"highest_filled": -8.78, "lowest_empty": -2.26}, "HSE06-D3(BJ)": {"highest_filled": -9.71, "lowest_empty": -2.0}}, "dipole_e_Å": -0.36}, {"state": "the arriving gas", "is": "a molecule of AlC₃H₉", "lengths_Å": {"Al127–C132": 1.95}, "bonded_neighbours_Å": {"Al127": "C132 1.95, C128 1.95, C136 1.95", "C132": "H133 1.09, H134 1.10, H135 1.10, Al127 1.95"}, "bader_charges_e": {"Al127": 2.25, "C132": -0.66}, "homo_lumo_gap_eV": {"r²SCAN+rVV10": 5.73, "HSE06-D3(BJ)": 6.39}}, {"state": "the path's start", "is": "a minimum", "energy_eV": -0.57, "lengths_Å": {"Al127–O81": 2.35, "C132–Si69": 3.43, "Al127–C132": 1.96, "O81–Si69": 1.64}, "bonded_neighbours_Å": {"Si69": "O76 1.59, O125 1.60, O60 1.62, O81 1.64", "O81": "Si69 1.64, Si88 1.64, Al127 2.35", "Al127": "C128 1.96, C132 1.96, C136 1.96, O81 2.35", "C132": "H133 1.09, H134 1.09, H135 1.10, Al127 1.96"}, "bader_charges_e": {"Si69": 3.24, "O81": -1.66, "Al127": 2.28, "C132": -0.67, "sum over the atoms from the gas": 0.03}, "gap_eV": {"r²SCAN+rVV10": 3.79, "HSE06-D3(BJ)": 4.67}, "dipole_e_Å": -0.64}, {"state": "saddle 1", "is": "a saddle", "energy_eV": 0.56, "lengths_Å": {"Al127–O81": 1.89, "C132–Si69": 1.92, "Al127–C132": 2.67, "O81–Si69": 1.82}, "angles_deg": {"C132–Al127–O81": 66, "Si69–O81–Al127": 117, "Al127–C132–Si69": 85, "O81–Si69–C132": 87}, "bonded_neighbours_Å": {"Si69": "O76 1.65, O125 1.66, O60 1.78, O81 1.82, C132 1.92", "O81": "Si88 1.66, Si69 1.82, Al127 1.89", "Al127": "O81 1.89, O74 2.40, C136 1.94, C128 1.94", "C132": "H133 1.09, H134 1.10, H135 1.11, Si69 1.92"}, "bader_charges_e": {"Si69": 3.18, "O81": -1.67, "Al127": 2.32, "C132": -0.69, "sum over the atoms from the gas": 0.2}, "gap_eV": {"r²SCAN+rVV10": 4.99, "HSE06-D3(BJ)": 5.89}, "dipole_e_Å": -0.09, "other_bonds_since_the_reactants": "O74–Al127 formed"}, {"state": "intermediate 1", "is": "a minimum", "energy_eV": 0.56, "lengths_Å": {"Al127–O81": 1.9, "C132–Si69": 1.91, "Al127–C132": 2.86, "O81–Si69": 1.83}, "other_bonds_since_the_reactants": "O74–Al127 formed"}, {"state": "saddle 2", "is": "a saddle", "energy_eV": 1.54, "lengths_Å": {"Al127–O81": 1.89, "C132–Si69": 1.85, "Al127–C132": 2.74, "O81–Si69": 2.82}, "angles_deg": {"C132–Al127–O81": 69, "Si69–O81–Al127": 105, "Al127–C132–Si69": 109, "O81–Si69–C132": 67}, "bonded_neighbours_Å": {"Si69": "O125 1.62, O76 1.63, O60 1.64, C132 1.85", "O81": "Si88 1.63, Si67 2.09, Al127 1.89", "Al127": "O81 1.89, O74 1.93, C128 1.95, C136 1.96", "C132": "H134 1.09, H135 1.09, H133 1.10, Si69 1.85"}, "bader_charges_e": {"Si69": 3.12, "O81": -1.64, "Al127": 2.35, "C132": -0.65, "sum over the atoms from the gas": 0.25}, "gap_eV": {"r²SCAN+rVV10": 4.76, "HSE06-D3(BJ)": 5.65}, "dipole_e_Å": -0.12, "other_bonds_since_the_reactants": "Si67–O81 and O74–Al127 formed"}, {"state": "the path's end", "is": "a minimum", "energy_eV": 1.5, "lengths_Å": {"Al127–O81": 1.99, "C132–Si69": 1.84, "Al127–C132": 2.72, "O81–Si69": 2.98}, "bonded_neighbours_Å": {"Si69": "O125 1.61, O76 1.63, O60 1.63, C132 1.84", "O81": "Si88 1.65, Si67 1.83, Al127 1.99", "Al127": "O74 1.90, O81 1.99, C128 1.95, C136 1.95", "C132": "H134 1.09, H135 1.10, H133 1.10, Si69 1.84"}, "bader_charges_e": {"Si69": 3.12, "O81": -1.66, "Al127": 2.35, "C132": -0.72, "sum over the atoms from the gas": 0.25}, "gap_eV": {"r²SCAN+rVV10": 4.86, "HSE06-D3(BJ)": 5.75}, "dipole_e_Å": -0.07, "other_bonds_since_the_reactants": "Si67–O81 and O74–Al127 formed"}]}, "structures": {"about": "Positions in Å of the reacting groups and the atoms that hold them, with the vacuum along +z. The slab is periodic in its plane, so two bonded atoms may be printed a cell apart. The minima and saddles are r²SCAN+rVV10's.", "the path's start": "O60 6.77 5.03 11.72; Si67 2.32 6.69 13.29; Si69 6.93 5.09 13.33; O74 3.37 7.84 13.66; O76 7.95 6.26 13.70; O81 5.47 5.34 14.01; Si88 4.18 4.60 13.30; O125 7.44 3.66 13.85; Al127 5.34 5.52 16.35; C128 4.45 7.25 16.60; H129 4.58 7.53 17.65; H130 3.37 7.24 16.41; H131 4.89 8.06 16.01; C132 7.26 5.43 16.73; H133 7.85 6.31 16.44; H134 7.77 4.54 16.34; H135 7.34 5.36 17.83; C136 4.30 3.88 16.65; H137 4.16 3.81 17.74; H138 3.29 3.87 16.23; H139 4.81 2.96 16.35", "saddle 1": "O60 6.48 4.95 12.04; Si67 2.12 6.73 13.26; Si69 6.76 5.04 13.80; O74 3.24 7.76 13.85; O76 7.90 6.21 13.63; O81 5.05 5.68 13.88; Si88 3.98 4.71 13.07; O125 7.30 3.47 13.78; Al127 4.55 6.57 15.47; C128 5.26 8.11 16.43; H129 5.22 7.82 17.49; H130 4.61 8.99 16.32; H131 6.28 8.42 16.20; C132 6.72 5.02 15.72; H133 7.72 4.76 16.07; H134 6.04 4.25 16.11; H135 6.51 5.97 16.24; C136 3.24 5.51 16.44; H137 3.51 5.52 17.50; H138 2.23 5.95 16.38; H139 3.15 4.47 16.12", "saddle 2": "O60 6.21 5.04 12.09; Si67 2.19 6.61 13.24; Si69 6.79 5.00 13.62; O74 3.01 7.92 13.98; O76 7.94 6.15 13.59; O81 4.15 5.97 13.63; Si88 3.61 4.63 12.89; O125 7.36 3.49 13.74; Al127 3.96 6.87 15.29; C128 4.92 8.11 16.45; H129 5.04 7.62 17.42; H130 4.29 8.99 16.62; H131 5.90 8.48 16.15; C132 6.08 5.13 15.32; H133 6.88 4.72 15.95; H134 5.19 4.53 15.52; H135 5.97 6.16 15.67; C136 2.64 5.81 16.27; H137 3.18 5.28 17.06; H138 1.93 6.47 16.78; H139 2.05 5.06 15.74", "the path's end": "O60 6.15 5.09 12.09; Si67 2.26 6.55 13.22; Si69 6.77 5.02 13.60; O74 3.02 7.94 13.97; O76 7.94 6.15 13.58; O81 3.93 5.93 13.61; Si88 3.51 4.54 12.81; O125 7.34 3.52 13.73; Al127 3.87 6.92 15.33; C128 4.87 8.15 16.46; H129 5.04 7.66 17.43; H130 4.22 9.02 16.67; H131 5.83 8.54 16.13; C132 5.98 5.20 15.26; H133 6.76 4.81 15.93; H134 5.09 4.61 15.44; H135 5.88 6.25 15.56; C136 2.60 5.81 16.30; H137 3.13 5.34 17.14; H138 1.82 6.44 16.74; H139 2.09 5.01 15.75"}, "run_times": ["search for the step's paths with the learned potential PET-MAD and D3(BJ) (139 atoms): 18,559 s on 16 vCPUs (AMD EPYC).", "first guesses at the step's saddles with the learned potential PET-MAD and D3(BJ) (139 atoms): 841 s on 16 vCPUs (AMD EPYC).", "searches for saddles and their ends with a learned potential, and not DFT, 3 runs (139 atoms): 11 to 638 s each on one shared H100.", "relaxations with a learned potential, and not DFT, 2 runs (139 atoms): 22 to 94 s each on one shared H100.", "checks of the proposed structures with the learned potential PET-MAD and D3(BJ) (139 atoms): 272 s on 8 vCPUs (AMD EPYC).", "search for the lowest product with the learned potential PET-MAD and D3(BJ) (139 atoms): 344 s on 16 vCPUs (Intel Xeon).", "single points of a molecule or a capped cluster in HSE06-D3(BJ), ωB97M-V, r²SCAN+rVV10, in a triple-zeta basis, in PySCF (25 atoms): 229 s on 16 vCPUs (AMD EPYC).", "single points of a molecule or a capped cluster in HSE06-D3(BJ), ωB97M-V, r²SCAN+rVV10, in a triple-zeta basis, in PySCF (13 atoms): 136 s on 8 vCPUs (AMD EPYC).", "single points of a molecule or a capped cluster in HSE06-D3(BJ), ωB97M-V, r²SCAN+rVV10, in a triple-zeta basis, in PySCF, 4 runs (38 atoms): 335 to 417 s each on 32 vCPUs (AMD EPYC, Intel Xeon)."]}